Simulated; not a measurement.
{"formula": "MoSSe", "space_group": "R3m", "property": "random alloy", "of": {"alloy": "Mo(S1-xSex)2", "x": 0.5}, "method": {"name": "r²SCAN+rVV10 on a special quasirandom cell of 105 atoms, at 0 K and without the entropy of mixing; the gap is HSE06's without spin–orbit coupling, self-consistent on one k-point, plus what a dense mesh adds in the end members, and with degenerate band edges averaged", "program": "The DFT code, and icet 4.0 for the arrangement", "known_error": "In our tests on 150 semiconductors to which it gave 1 to 4 eV, HSE06 missed the measured gap by 0.3 eV on average, and was up to about 1 eV too narrow in ionic ones; in 15 alloys, mostly of tetrahedral semiconductors, its bowing was 0.2 eV off on average."}, "notes": ["A point with no name holds a band edge of an end member, and in the alloy may lie on a valley's slope.", "The gap with spin–orbit coupling is HSE06's, less the 0.03 eV that the coupling takes from the end members' gaps in r²SCAN+rVV10, in proportion.", "The distances are means over each shared site's 3 nearest atoms.", "S is spread evenly over 2 kinds of site, though real atoms may prefer one.", "The formation energy is relative to bcc Mo, orthorhombic S₈ and trigonal Se.", "Coordinates of k are in the reciprocal axes of the conventional cell."], "structure": {"cell": {"a": 3.239, "c": 19.25}, "sites": [["Mo", "3a", 0, 0, 0], [{"S": 0.5, "Se": 0.5}, "3a", 0, 0, 0.2501], [{"S": 0.5, "Se": 0.5}, "3a", 0, 0, 0.4169]], "relaxed_in": "r²SCAN+rVV10", "starting_structure": "one between the relaxed MoS2 and MoSe2, both begun in the structure of MoS2, which is a measured one from the Crystallography Open Database"}, "values": {"band_gap_eV": 1.46, "band_gap_with_spin_orbit_eV": 1.43, "gap_type": "indirect", "valence_top_at": "zone-boundary point k = (0, 0, 1.5)", "conduction_bottom_at": "near k = (0.18, 0.18, 0)", "least_direct_gap_eV": 2.01, "gaps_to_the_conduction_edge_at_other_points_eV": {"near k = (0.33, 0.33, 0)": 1.5, "near k = (0.33, 0.34, 0.5)": 1.51}, "bowing_at_this_x_eV": -0.03, "end_members_gaps_in_this_structure_eV": {"MoS2": 1.42, "MoSe2": 1.41}, "mixing_energy_meV_per_atom": 2.0, "interaction_parameter_eV_per_shared_site": 0.012, "formation_energy_eV_per_atom": -0.87, "density_g_per_cm3": 5.9, "volume_Å3_per_atom": 19.43, "volume_above_vegards_law_percent": 0.7, "mean_nearest_neighbour_distances_Å": {"Mo–S": 2.41, "Mo–Se": 2.53}}, "measured": ["Measured on MoSSe (P3m1): band gap 1.96 eV (film, 1 layer, 13 K, scanning tunnelling spectroscopy).", "Measured on MoSSe (Janus 1H monolayer, P3m1): optical gap 1.75 eV (monolayer, 77 K, photoluminescence)."], "ground_state": {"method": "r²SCAN+rVV10", "program": "dft", "energy_above_hull_meV_per_atom": 2}, "notes_on_the_results": {"notes": ["The bowing is of the gap from zone-boundary point k = (0, 0, 1.5) to near k = (0.18, 0.18, 0), which is 1.50 eV in MoS2 and 1.41 in MoSe2.", "The structure is the supercell's average, in MoS2's symmetry, and the atoms lie up to 0.14 Å from its sites. A learned potential took the relaxation's first steps, and DFT finished it.", "Another structure of this formula, one from the Materials Project in space group P-6m2, lies 10 meV per atom above the crystal."]}, "run_times": {"this_property": ["r²SCAN+rVV10 single point, 4 runs (3 atoms): from 3 s (196 k-points, spin-polarised) to 9 s (280 k-points) on 4 vCPUs (AMD EPYC), summing to 26 s.", "r²SCAN+rVV10 relaxation, 5 runs (3 atoms): from 4 s to 11 s (both of those: 196 k-points, 8 steps) on 4 vCPUs (AMD EPYC), summing to 31 s.", "r²SCAN+rVV10 relaxation (105 atoms, 2×2×2 k-mesh, 6 steps): 2.9 min on 16 vCPUs (AMD EPYC).", "r²SCAN+rVV10 single point with band energies, 7 runs (3 atoms): from 3 s (196 k-points, bands at 38 k-points) to 6 s (35 k-points, bands at 4 k-points) on 4 vCPUs (AMD EPYC), summing to 33 s.", "r²SCAN+rVV10 single point with band energies (105 atoms, 1 k-point, bands at 10 k-points): 92 s on 16 vCPUs (AMD EPYC).", "The learned potential PET-MAD, first guess at the structure, which DFT may not use (3 atoms): 15 s on 4 vCPUs (AMD EPYC).", "The learned potential PET-MAD, relaxations of the shaken end members, with the choice of their supercell (105 atoms): 40 s on 4 vCPUs (AMD EPYC).", "HSE06 single point with band energies, 4 runs (3 atoms, bands at 4 k-points): from 10 s (35 k-points) to 15 s (256 k-points) on 16 vCPUs (AMD EPYC), summing to 48 s.", "icet and the learned potential PET-MAD, search for a special quasirandom structure, and its relaxation to start DFT from (105 atoms): 55 s on 4 vCPUs (AMD EPYC).", "r²SCAN+rVV10+SOC single point with band energies, 2 runs (3 atoms, 35 k-points, bands at 4 k-points): 6 s each on 4 vCPUs (AMD EPYC).", "HSE06 single point with unfolded bands (105 atoms, 1 k-point, bands at 4 k-points): 32 min on 32 vCPUs (AMD EPYC).", "Together these used 19 vCPU-hours.", "Its runs, timed or not, include those on its pure end members."]}}